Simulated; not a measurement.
{"material": "amorphous SiO₂/largely crystalline HfO₂ with an oxide layer of 75% Be and 25% Sc", "family": "dipole layers between amorphous silica and largely crystalline hafnia", "design": {"dopant": "Sc", "codopant": "Be", "share": 75}, "added_cations_1e14_per_cm2": {"Be": 5.44, "Sc": 1.81}, "method": "Learned potentials made this structure. NEP89 quenched the two films, and PET-MAD relaxed them, and then, with every mass set to 25 u, melted the middle of the stack at 5000 K, held it at 3200 K for 4.5 ps, cooled it to 1400 K in 9 ps and then to 100 K, and relaxed it. r²SCAN at 500 eV (PAW, Γ point, dipole correction) then relaxed it for up to 12 steps, towards 0.12 eV/Å. Atoms tagged 0 stayed where the potentials put them, and those tagged 2 moved as one body. The undoped stacks' and crystalline oxides' values were calculated beforehand in the DFT code, with the same PAW files. A threshold shift is the vacuum step of a blank, which is the same stack with a layer of HfO₂, less this stack's.", "check_against_measurements": "This method missed its check: for six elements, differences between mean shifts were 0.32 V off, where 0.25 was allowed and predicting no change gives 0.44. That supports a large change's direction, and not its size. The other quantities are unchecked. No measured shift was compared for Be. Measured with Sc alone, in other stacks: −0.05 V for a whole film of its oxide, with fixed charge taken out (Adachi et al., ECS Transactions 11(4), 157, 2007).", "limits": "There is no silicon channel, gate metal or fixed charge, and the layer was put at the interface by hand. The potentials have no explicit long-range electrostatics. PET-MAD's energies favour large dipoles more than r²SCAN's do, so it probably exaggerates differences between layers. The slab's free faces can set its gap. The melt's height is fixed by an assumed volume for each oxide, which the added thickness mostly repeats.", "note": "This is one small glass. Its step scatters from glass to glass by 0.6 to 1.2 V, depending on the layer, so only the mean of many is a prediction. A state's shares are as the DFT code divides it among the atoms, and another division would give other shares.", "zero_of_the_shifts": "The blank only adds HfO₂ to HfO₂, which should shift nothing, yet its vacuum step lies 0.26 ± 0.05 V from that of the stack with no layer, for an unknown cause. So the zero of these shifts is unsure by about that much, and those from the blank were mostly more negative than the measured ones.", "threshold_shift_of_all_cells_V": {"mean": 0.051, "standard_error": 0.065, "cells": 128, "mean_from_the_stack_with_no_layer": 0.316}, "r2SCAN": {"vacuum_step_hafnia_less_silica_eV": -2.033, "slab_gap_eV": 4.069, "highest_filled_state_shares": {"Si": 0.03, "O": 0.95, "Hf": 0.01, "Sc": 0.0, "Be": 0.0}, "lowest_empty_state_shares": {"Si": 0.0, "O": 0.39, "Hf": 0.6, "Sc": 0.01, "Be": 0.0}, "threshold_shift_V": -0.059, "largest_force_left_eV_per_angstrom": 0.082, "dopants": {"Be": {"effective_coordination_number": 3.04, "oxygen_bond_angstrom": 1.565, "share_of_its_oxygens_on_Si": 0.59, "share_of_its_oxygens_on_Hf": 0.65}, "Sc": {"effective_coordination_number": 4.61, "oxygen_bond_angstrom": 2.046, "share_of_its_oxygens_on_Si": 0.4, "share_of_its_oxygens_on_Hf": 0.8}}, "Si_O_Si_bridges": 37, "oxygens_on_one_Si": 22, "O_O_bonds": 0}, "structure_from_the_learned_potentials": {"cell_angstrom": [10.5, 10.5, 28.0], "elements": "Si O Si Si Si O O O O Si O O Si O O O O O Si O O Si O O Si Si O Si O Si O O O O Si O O Si O Si O O O Si Si O Si Si Si O Si O O O Si O O O O O O O O Si O O O O O Si O O O Hf Hf Hf Hf Hf Hf O Hf O Hf O O O O O Hf Hf O O O O Hf O O O Hf O O O O O Hf O O O O Hf Hf Hf Hf O O O O O O O O Hf O Hf O O O Hf O O O O Hf O O O O Hf O Hf O O Hf O Sc O Be O O O O O Be O Be Be Be Be Sc O O", "tags": "11110110001110111110001100100110001001000111100100111100011001000011011112122121111121212221122221111212121121221211221111211221112211222222122211111111111111111", "positions_angstrom": [[5.782, 9.025, 11.133], [6.805, 0.141, 14.82], [4.922, 4.852, 11.932], [2.67, 7.924, 9.398], [8.864, 7.868, 6.446], [6.279, 9.23, 12.693], [1.962, 7.812, 10.829], [5.533, 2.681, 6.784], [7.373, 4.471, 6.144], [2.384, 2.802, 8.999], [5.235, 10.464, 10.61], [9.276, 3.968, 10.436], [10.244, 5.303, 15.885], [10.433, 10.126, 8.674], [5.345, 10.111, 16.786], [8.58, 1.129, 9.84], [9.449, 7.75, 10.397], [3.263, 1.634, 9.778], [8.12, 7.505, 9.546], [9.747, 3.645, 5.495], [7.304, 3.575, 8.588], [9.928, 2.061, 5.875], [0.07, 6.528, 17.009], [9.06, 9.843, 11.88], [4.35, 5.27, 8.904], [6.373, 3.944, 7.294], [3.254, 9.43, 9.313], [0.784, 9.171, 7.662], [3.167, 4.187, 8.784], [1.573, 7.228, 12.248], [0.442, 8.331, 12.841], [6.188, 0.344, 5.765], [8.029, 0.079, 7.61], [1.421, 7.861, 8.348], [0.002, 3.142, 11.049], [2.064, 2.247, 7.536], [4.922, 0.519, 8.117], [5.14, 3.329, 14.318], [10.311, 8.581, 6.525], [8.949, 4.845, 6.276], [3.718, 6.763, 8.983], [9.558, 8.356, 15.109], [3.995, 4.438, 14.798], [8.484, 4.569, 9.145], [4.126, 0.28, 9.479], [1.906, 10.106, 6.979], [2.13, 1.106, 6.402], [8.609, 0.786, 11.424], [5.07, 1.144, 6.617], [5.334, 5.141, 7.635], [5.214, 0.289, 15.276], [4.56, 8.039, 11.498], [3.333, 4.852, 12.025], [7.776, 5.919, 9.644], [7.746, 10.481, 6.004], [3.649, 1.097, 5.819], [9.071, 6.394, 5.771], [5.2, 4.984, 10.324], [9.89, 1.781, 11.808], [9.815, 1.931, 7.504], [0.899, 1.515, 5.404], [4.086, 9.817, 14.53], [9.45, 4.824, 7.833], [9.256, 0.728, 8.443], [8.181, 7.773, 7.931], [7.981, 8.925, 5.565], [3.039, 5.563, 17.095], [7.38, 1.157, 12.355], [8.751, 1.072, 5.287], [0.337, 9.008, 14.393], [6.873, 8.392, 10.133], [1.038, 2.946, 9.858], [2.78, 7.163, 13.327], [6.988, 9.178, 22.284], [5.317, 7.951, 16.885], [8.738, 6.594, 21.185], [5.236, 1.342, 21.182], [3.753, 4.664, 18.716], [5.236, 6.592, 21.186], [6.155, 7.787, 14.998], [6.913, 5.641, 18.448], [7.354, 1.886, 16.629], [0.065, 2.014, 13.891], [7.196, 7.564, 17.531], [1.735, 10.473, 22.653], [8.858, 6.506, 19.006], [10.491, 5.186, 20.705], [1.618, 6.239, 19.016], [10.488, 9.181, 22.284], [1.736, 6.592, 21.189], [10.484, 10.435, 20.7], [1.745, 0.812, 19.011], [2.756, 3.114, 18.227], [3.485, 10.43, 20.698], [10.488, 3.929, 22.286], [6.988, 2.456, 20.894], [1.735, 2.779, 22.71], [5.644, 3.928, 18.541], [9.098, 8.118, 17.029], [4.816, 1.835, 14.909], [0.31, 8.833, 17.917], [8.738, 8.03, 22.711], [1.646, 2.914, 14.713], [5.236, 10.471, 22.655], [7.057, 2.38, 18.536], [10.488, 7.711, 20.894], [0.792, 3.417, 12.445], [0.137, 4.096, 16.938], [8.735, 10.472, 22.659], [3.596, 0.203, 18.409], [8.738, 1.343, 21.184], [3.488, 9.179, 22.283], [10.317, 0.268, 18.362], [1.737, 8.033, 22.713], [5.245, 1.267, 19.008], [8.729, 1.365, 19.108], [6.989, 10.429, 20.699], [3.486, 7.705, 20.897], [5.149, 6.501, 19.027], [3.461, 8.666, 17.957], [5.71, 5.754, 16.558], [4.677, 7.881, 13.508], [10.487, 2.463, 20.891], [2.02, 4.687, 13.473], [1.648, 8.8, 15.407], [6.988, 7.705, 20.895], [8.734, 5.221, 22.656], [2.073, 7.409, 17.152], [8.281, 4.066, 18.46], [8.558, 10.022, 17.117], [5.237, 2.779, 22.708], [3.483, 5.178, 20.703], [10.314, 5.177, 18.663], [6.583, 3.786, 14.928], [6.985, 5.179, 20.7], [3.486, 2.456, 20.895], [5.235, 5.22, 22.658], [3.486, 3.927, 22.286], [8.739, 2.78, 22.712], [1.734, 1.344, 21.181], [2.88, 0.584, 16.523], [5.237, 8.03, 22.709], [6.987, 3.927, 22.284], [1.737, 5.222, 22.665], [1.721, 2.404, 16.691], [0.868, 5.619, 14.837], [4.12, 5.611, 15.936], [0.155, 1.304, 16.781], [9.034, 2.771, 14.685], [0.872, 5.82, 12.217], [8.679, 5.616, 15.626], [5.622, 5.99, 13.0], [6.99, 10.489, 13.238], [3.787, 7.249, 15.706], [2.751, 9.954, 15.454], [9.781, 8.599, 11.572], [7.649, 0.391, 16.235], [7.726, 2.832, 15.411], [6.846, 5.862, 14.855], [0.331, 0.085, 14.117], [5.317, 3.431, 12.699]]}, "structure_after_r2SCAN": {"cell_angstrom": [10.5, 10.5, 28.0], "elements": "Si O Si Si Si O O O O Si O O Si O O O O O Si O O Si O O Si Si O Si O Si O O O O Si O O Si O Si O O O Si Si O Si Si Si O Si O O O Si O O O O O O O O Si O O O O O Si O O O Hf Hf Hf Hf Hf Hf O Hf O Hf O O O O O Hf Hf O O O O Hf O O O Hf O O O O O Hf O O O O Hf Hf Hf Hf O O O O O O O O Hf O Hf O O O Hf O O O O Hf O O O O Hf O Hf O O Hf O Sc O Be O O O O O Be O Be Be Be Be Sc O O", "tags": "11110110001110111110001100100110001001000111100100111100011001000011011112122121111121212221122221111212121121221211221111211221112211222222122211111111111111111", "positions_angstrom": [[5.754, 9.039, 11.091], [6.674, 0.214, 14.744], [4.85, 4.895, 11.887], [2.677, 7.932, 9.381], [8.864, 7.868, 6.446], [6.235, 9.255, 12.65], [1.927, 7.848, 10.791], [5.533, 2.681, 6.784], [7.373, 4.471, 6.144], [2.384, 2.802, 8.999], [5.229, 10.495, 10.599], [9.262, 3.981, 10.426], [10.187, 5.429, 15.759], [10.433, 10.126, 8.674], [5.192, 10.2, 16.695], [8.584, 1.151, 9.831], [9.419, 7.79, 10.383], [3.25, 1.637, 9.785], [8.099, 7.51, 9.534], [9.747, 3.645, 5.495], [7.304, 3.575, 8.588], [9.928, 2.061, 5.875], [-0.074, 6.656, 16.897], [8.999, 9.884, 11.883], [4.35, 5.27, 8.904], [6.373, 3.944, 7.294], [3.254, 9.44, 9.302], [0.784, 9.171, 7.662], [3.167, 4.187, 8.784], [1.497, 7.254, 12.182], [0.385, 8.377, 12.762], [6.188, 0.344, 5.765], [8.029, 0.079, 7.61], [1.421, 7.861, 8.348], [-0.011, 3.157, 11.031], [2.064, 2.247, 7.536], [4.922, 0.519, 8.117], [5.055, 3.413, 14.258], [10.311, 8.581, 6.525], [8.949, 4.845, 6.276], [3.718, 6.763, 8.983], [9.459, 8.529, 14.97], [3.919, 4.533, 14.716], [8.475, 4.579, 9.135], [4.117, 0.293, 9.469], [1.906, 10.106, 6.979], [2.13, 1.106, 6.402], [8.575, 0.832, 11.417], [5.07, 1.144, 6.617], [5.334, 5.141, 7.635], [5.081, 0.375, 15.186], [4.507, 8.079, 11.444], [3.26, 4.907, 11.935], [7.768, 5.924, 9.651], [7.746, 10.481, 6.004], [3.649, 1.097, 5.819], [9.071, 6.394, 5.771], [5.207, 4.998, 10.305], [9.862, 1.813, 11.808], [9.815, 1.931, 7.504], [0.899, 1.515, 5.404], [3.971, 9.915, 14.407], [9.45, 4.824, 7.833], [9.256, 0.728, 8.443], [8.181, 7.773, 7.931], [7.981, 8.925, 5.565], [2.924, 5.649, 16.964], [7.331, 1.211, 12.322], [8.751, 1.072, 5.287], [0.284, 9.102, 14.274], [6.838, 8.383, 10.106], [1.028, 2.944, 9.849], [2.707, 7.166, 13.255], [6.854, 9.317, 22.138], [5.192, 8.038, 16.819], [8.604, 6.732, 21.039], [5.101, 1.481, 21.036], [3.644, 4.788, 18.58], [5.102, 6.73, 21.04], [6.062, 7.868, 14.922], [6.803, 5.762, 18.316], [7.227, 2.0, 16.508], [0.016, 2.091, 13.878], [7.097, 7.663, 17.386], [1.6, 10.612, 22.507], [8.727, 6.64, 18.894], [10.357, 5.324, 20.56], [1.495, 6.341, 18.88], [10.353, 9.319, 22.139], [1.602, 6.731, 21.043], [10.349, 10.573, 20.555], [1.596, 0.978, 18.848], [2.805, 3.156, 18.073], [3.35, 10.568, 20.552], [10.353, 4.067, 22.141], [6.854, 2.594, 20.749], [1.6, 2.917, 22.564], [5.538, 4.066, 18.454], [8.975, 8.259, 16.878], [4.709, 1.932, 14.858], [0.157, 8.97, 17.79], [8.604, 8.168, 22.566], [1.587, 3.041, 14.675], [5.102, 10.609, 22.509], [6.915, 2.501, 18.399], [10.354, 7.85, 20.748], [0.766, 3.46, 12.424], [0.072, 4.225, 16.826], [8.6, 10.61, 22.513], [3.459, 0.339, 18.264], [8.604, 1.482, 21.038], [3.353, 9.317, 22.137], [10.176, 0.405, 18.185], [1.602, 8.171, 22.567], [5.13, 1.385, 18.869], [8.604, 1.512, 18.966], [6.854, 10.567, 20.553], [3.352, 7.843, 20.751], [5.023, 6.662, 18.864], [3.293, 8.781, 17.838], [5.604, 5.843, 16.449], [4.586, 7.944, 13.448], [10.352, 2.601, 20.746], [1.97, 4.772, 13.416], [1.568, 8.86, 15.305], [6.853, 7.844, 20.75], [8.599, 5.359, 22.51], [1.959, 7.494, 17.012], [8.168, 4.201, 18.3], [8.422, 10.155, 16.997], [5.102, 2.917, 22.563], [3.349, 5.316, 20.557], [10.156, 5.3, 18.535], [6.499, 3.89, 14.84], [6.85, 5.318, 20.555], [3.352, 2.594, 20.749], [5.1, 5.358, 22.513], [3.351, 4.066, 22.14], [8.604, 2.918, 22.566], [1.6, 1.483, 21.035], [2.746, 0.68, 16.381], [5.103, 8.168, 22.563], [6.853, 4.065, 22.138], [1.602, 5.36, 22.52], [1.634, 2.518, 16.611], [0.884, 5.786, 14.8], [4.04, 5.713, 15.833], [0.035, 1.418, 16.584], [8.942, 2.846, 14.582], [0.771, 5.859, 12.164], [8.631, 5.707, 15.432], [5.536, 6.041, 12.948], [6.914, 10.534, 13.178], [3.705, 7.346, 15.605], [2.62, 10.069, 15.302], [9.728, 8.654, 11.542], [7.517, 0.516, 16.115], [7.639, 2.942, 15.303], [6.771, 5.969, 14.731], [0.427, 0.169, 13.979], [5.219, 3.468, 12.642]]}, "run_times": ["melt and quench of 2 cells with the learned potential PET-MAD, 64 runs (161 atoms): 1,920 to 4,810 s each on 4 vCPUs (AMD EPYC, Intel Xeon).", "r²SCAN relaxation, 128 runs (161 atoms): 111 to 1,269 s each on 16 vCPUs (AMD EPYC, Intel Xeon).", "HSE06 single point, 4 runs (161 atoms): 605 to 812 s each on 16 vCPUs (AMD EPYC, Intel Xeon)."]}